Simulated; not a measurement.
{"formula": "La5C2Br9", "space_group": "Pnma", "property": "spin–orbit splittings at the band edges", "method": {"name": "r²SCAN with spin–orbit coupling", "program": "dft", "known_error": "In our tests on 11 semiconductors with no atom heavier than tellurium, r²SCAN's split-off energies were typically 5% under the measured ones (in Carrier and Wei, arXiv:cond-mat/0403409), while its gaps are usually too narrow, and its spin splittings have had only one test against measurement (Sakano et al., arXiv:1205.3005)."}, "notes": ["The bands, and so the gap, were made self-consistent with spin–orbit coupling, with no atom moved.", "The crystal has an inversion, which with time reversal keeps every level twofold, so no band's spins are split.", "Coordinates of k are in the reciprocal axes of the conventional cell.", "The remaining notes are on the crystal's structure and ground state.", "The gap of a halide in r²SCAN+rVV10 is typically 25 to 35% too narrow, by our tests."], "values": {"r²SCAN_gap_without_the_coupling_eV": 1.97, "r²SCAN_gap_with_the_coupling_eV": 1.97, "valence_top_at": "near k = (0, 0.33, 0)", "conduction_bottom_at": "near k = (0, 0.33, 0)", "valence_spin_splitting_meV": 0, "valence_spin_splitting_coefficient_α_eV_Å": 0, "conduction_spin_splitting_meV": 0, "conduction_spin_splitting_coefficient_α_eV_Å": 0}, "structure": {"cell": {"a": 11.305, "b": 9.923, "c": 16.468}, "sites": [["La", "4c", 0.0341, 0.25, 0.0656], ["La", "4c", 0.0716, 0.25, 0.8381], ["La", "4c", 0.3627, 0.25, 0.1531], ["La", "8d", 0.1879, 0.5471, 0.4507], ["C", "4c", 0.1803, 0.25, 0.9564], ["C", "4c", 0.2536, 0.25, 0.03], ["Br", "4c", 0.1082, 0.25, 0.4436], ["Br", "4c", 0.1242, 0.25, 0.2327], ["Br", "4c", 0.3404, 0.25, 0.7881], ["Br", "8d", 0.0701, 0.0376, 0.6153], ["Br", "8d", 0.1145, 0.5717, 0.0626], ["Br", "8d", 0.1368, 0.5545, 0.8242]], "relaxed_in": "r²SCAN+rVV10", "starting_structure": "a measured one from the Crystallography Open Database"}, "ground_state": {"method": "r²SCAN+rVV10", "program": "dft", "energy_above_hull_meV_per_atom": 0, "magnetic_order": "none"}, "notes_on_the_results": {"notes": ["Without the coupling, neither edge is a threefold level that lies clear of the other bands, so no split-off energy is given."]}, "run_times": {"this_property": ["r²SCAN single point, 2 runs (64 atoms): 15 s (8 k-points) and 29 s (24 k-points) on 16 vCPUs (AMD EPYC).", "r²SCAN single point with band energies, 2 runs (64 atoms, 8 k-points): 46 s (bands at 13 k-points) and 80 s (bands at 33 k-points) on 16 vCPUs.", "r²SCAN+SOC single point with band energies (64 atoms, 8 k-points, with a search for the band edges over many further k-points): 2.6 min on 16 vCPUs (AMD EPYC).", "Together these used 87 vCPU-minutes."]}}